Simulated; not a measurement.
{"material": "amorphous Al₅₀Hf₅₀ oxynitride with 18% N", "nominal_atomic_percent": {"Al": 19.19, "Hf": 19.19, "N": 11.09, "O": 50.53}, "how_its_cells_were_made": "The learned potential PET-MAD-S 1.6 cooled 6 melts of about 99 atoms (starting temperature 3900 to 4400 K) at 86 to 97 K/ps, with its pressure corrected to DFT's, to 45% of their starting temperature, and then to 300 K in a few ps. VASP, in r²SCAN+rVV10 without spin, then relaxed each glass's atoms and volume at 0 K. Springs kept the hot anions from pairing. So fast a quench leaves more disorder than a real glass has, and the composition may really crystallise or unmix.", "cell": "Number 2 of 6. One cell's values scatter about the glass's.", "atoms_in_the_cell": {"Al": 19, "Hf": 19, "N": 11, "O": 50}, "structure": {"method": "A learned potential's quench, last relaxed in r²SCAN+rVV10 by our DFT code.", "cubic_cell_side_angstrom": 10.473, "positions_angstrom": {"Al": [[8.39, 2.48, 8.38], [8.36, 9.09, 2.4], [1.72, 6.24, 9.82], [10.01, 5.28, 8.04], [5.86, 7.03, 3.03], [5.37, 9.88, 3.55], [8.59, 6.03, 2.52], [9.81, 1.34, 0.33], [5.64, 6.49, 5.89], [6.41, 4.0, 3.94], [0.79, 9.15, 0.62], [7.11, 9.57, 5.55], [7.02, 0.14, 10.02], [1.59, 3.37, 0.99], [9.33, 4.05, 0.25], [1.77, 0.41, 8.71], [2.54, 5.4, 7.01], [3.38, 8.19, 8.33], [9.19, 7.19, 10.26]], "Hf": [[6.27, 1.92, 6.13], [0.88, 0.03, 3.54], [3.49, 0.3, 6.2], [0.76, 2.69, 6.25], [3.67, 0.58, 0.69], [1.26, 5.11, 3.85], [3.27, 7.82, 1.82], [7.74, 7.59, 7.72], [9.39, 2.66, 3.3], [3.5, 2.67, 3.62], [9.34, 10.28, 7.79], [8.44, 5.24, 5.28], [10.24, 7.81, 5.27], [4.31, 2.71, 8.69], [2.97, 7.7, 4.97], [6.76, 4.85, 8.88], [4.17, 4.63, 1.2], [5.87, 7.78, 10.4], [6.64, 1.81, 1.81]], "N": [[8.74, 4.18, 8.96], [2.41, 4.87, 0.27], [2.95, 2.3, 1.65], [9.26, 6.41, 6.78], [9.67, 6.43, 3.94], [7.47, 6.64, 9.63], [4.88, 6.52, 1.48], [6.38, 5.86, 4.35], [8.51, 1.0, 9.45], [4.71, 1.37, 7.28], [4.48, 8.27, 3.62]], "O": [[3.63, 4.17, 7.67], [3.17, 4.63, 3.04], [6.67, 2.89, 7.99], [2.73, 0.88, 4.37], [5.57, 1.22, 10.42], [2.05, 1.44, 7.15], [7.43, 3.53, 5.49], [5.42, 0.09, 5.19], [10.18, 1.04, 2.09], [7.47, 10.29, 1.29], [1.46, 6.34, 5.62], [5.34, 4.04, 10.05], [9.76, 9.23, 3.6], [1.82, 7.74, 0.31], [1.44, 9.05, 4.94], [0.73, 9.92, 7.58], [0.21, 2.89, 10.46], [2.14, 3.56, 4.97], [2.01, 9.76, 1.86], [0.59, 0.16, 10.14], [3.01, 9.68, 9.21], [2.85, 1.67, 9.59], [4.71, 7.25, 9.0], [2.06, 6.97, 3.2], [6.33, 8.11, 6.27], [7.56, 1.76, 3.53], [5.13, 2.96, 4.74], [0.05, 1.5, 4.63], [4.59, 9.15, 0.92], [7.6, 0.48, 6.58], [2.33, 6.74, 8.23], [9.69, 1.96, 7.31], [10.06, 3.98, 4.93], [3.93, 6.23, 6.01], [9.22, 5.66, 0.97], [4.95, 0.78, 2.54], [7.44, 7.42, 2.15], [9.14, 8.53, 8.87], [8.44, 2.74, 1.16], [7.1, 9.37, 3.76], [0.47, 3.84, 2.41], [8.1, 4.41, 3.16], [9.65, 8.47, 1.03], [5.62, 3.51, 2.34], [0.95, 4.42, 7.4], [6.58, 9.21, 9.13], [0.02, 6.26, 9.41], [3.51, 8.82, 6.67], [6.66, 5.74, 7.12], [8.76, 8.91, 6.22]]}}, "density": {"method": "The volume that VASP's r²SCAN+rVV10 gave after the learned potential's quench.", "known_error": "It was 4% from the measured density (root mean square) in 45 oxide glasses and dense films.", "g_per_cm3": 7.02}, "thermal_conductivity": {"method": "Calculated by the harmonic theory of Allen and Feldman, in r²SCAN+rVV10 without spin, by our plane-wave PAW DFT code. That relaxed the cell's atoms again at its volume, to 0.003 eV/Å, and found its force constants by perturbation theory, at 500 eV and Γ. They were interpolated to 4×4×4 wavevectors, with the long-ranged forces of the Born charges. A mode's diffusivity sums its couplings to the others by the heat flux, and we gave that sum's delta function a Gaussian's standard deviation of 1.4 meV, which is four spacings of the lower half of the modes. The modes have Bose–Einstein statistics, and the structure is frozen at every temperature. Anharmonicity, the long free paths of sound waves, any electrons' heat and a film's interfaces are left out.", "known_error": "It usually reads low, and it failed its check on films. For about 55 bulk oxide glasses at room temperature, it gave a median 0.8 of the measured value, and 0.65 to 1.1 for eight in ten. About a quarter of those were measured as diffusivities, which we multiplied by our own heat capacities. For 19 oxide and nitride films the median was 0.8 too, but that range was 0.5 to 1.6, and it predicted the changes between one laboratory's films no better than assuming none. In–Zn and In–Ga–Zn oxides read 0.45 to 0.75, and no oxide of Hf or Zr could be checked. Other temperatures are nearly unchecked, and the cold values can be much lower still, as Si₃N₄'s was at 100 K.", "at_300_k_w_per_m_k": 0.876, "along_x_y_and_z_at_300_k_w_per_m_k": [0.844, 0.99, 0.793], "by_temperature_w_per_m_k": {"100 K": 0.364, "150 K": 0.542, "200 K": 0.686, "250 K": 0.795, "300 K": 0.876, "400 K": 0.98, "500 K": 1.04, "600 K": 1.08}}, "dielectric_response": {"method": "Perturbation theory in r²SCAN+rVV10 by our DFT code, on a shifted 2×2×2 mesh, with the ions' part from the harmonic modes at Γ. One soft mode can dominate that part in a cell.", "known_error": "These weren't themselves checked against measurements. In 356 oxide cells both constants were a median 2% above those of a method in VASP, whose static constant erred by about 25% against measured oxides. That one was 1.6 to 1.8 times too high for five of nine films with much La or Zr, and only 0.4 to 0.6 of the four highest measured constants, those of Nb₂O₅, SrTa₂O₆, LaLuO₃ and a bismuth borate.", "electronic_dielectric_constant": 4.09, "static_dielectric_constant": 14.9, "mean_born_charges_e": {"Al": 2.91, "Hf": 4.7, "N": -2.69, "O": -2.3}}, "run_times": ["r²SCAN+rVV10 relaxation, perturbation theory with a field and Allen–Feldman sums in our DFT code (99 atoms): 528 s on 16 vCPUs (AMD EPYC)."]}